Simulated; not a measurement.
{"formula": "FeNi2Au", "space_group": "Pmmm", "property": "electric field gradients and quadrupole couplings", "method": {"name": "r²SCAN", "program": "our DFT code", "known_error": "These runs use our DFT code's usual PAW data, as the ground state did."}, "notes": ["The gradients are for atoms at rest. Vzz is the tensor's principal value of largest size. A coupling is the size of eQVzz/h, for the isotope's tabulated quadrupole moment Q (Stone, IAEA, INDC(NDS)-0833, 2021).", "Spin–orbit coupling is left out, which can move the gradients at and beside Au. In our tests it moved some heavy elements' by next to nothing, and Bi's in Bi₂Se₃ by over half.", "The gradients are those of the magnetic state, whose order, uneven filling of the orbitals or slight distortion can give a site a gradient or an asymmetry that the structure's symmetry forbids. Where it makes a site's atoms differ, the largest is given. An NQR line leaves out the hyperfine field of that order, which would split it.", "The remaining notes are on the crystal's structure and ground state.", "r²SCAN puts the magnetic metals Cr, Fe and Co too low in energy beside many of their compounds, so one that has been made can seem unstable, most of all where that element is among its competing phases.", "r²SCAN can give a metal moments that are too large, or that the real one lacks, and can choose the wrong order."], "caution": "Some of these results are doubtful; see the notes after them.", "values": {"sites": {"Fe": {"Vzz_1e21_V_per_m2": -2.32, "asymmetry": 0.62}, "Ni": {"Vzz_1e21_V_per_m2": 1.81, "asymmetry": 0.41, "isotope": "61Ni", "quadrupole_coupling_size_MHz": 7.07, "highest_NQR_line_MHz": 3.63}, "Au": {"Vzz_1e21_V_per_m2": -9.55, "asymmetry": 0.86, "Vzz_axis": "along a (towards a neighbouring Au)", "isotope": "197Au", "quadrupole_coupling_size_MHz": 126, "highest_NQR_line_MHz": 70.5}}}, "structure": {"cell": {"a": 2.756, "b": 3.228, "c": 5.723}, "sites": [["Fe", "1a", 0, 0, 0], ["Ni", "2t", 0.5, 0.5, 0.2178], ["Au", "1c", 0, 0, 0.5]], "relaxed_in": "r²SCAN", "starting_structure": "a calculated one from the Alexandria database"}, "ground_state": {"method": "r²SCAN", "program": "our DFT code", "energy_above_hull_meV_per_atom": 78, "magnetic_order": "ferromagnetic"}, "notes_on_the_results": {"notes": ["By Löwdin's projections in our DFT code, Au's d orbitals hold 9.71 electrons, and dxy + dx²−y² − (dxz + dyz)/2 − dz² is +0.01, with z along the axis of Vzz. These counts move charge from anions to cations, so they compare only between sites with like neighbours, and to about 0.03 electron. A positive imbalance makes Vzz more positive, but uneven p orbitals, which aren't counted, often outweigh it.", "The gradient at Au is less sure than the known error says. Those of linear gold(I) were 11 to 38% too small, and those of square-planar gold(III) up to 1.9 mm/s off, most of all where the measured one is near zero.", "The gradient at Ni is less sure than the known error says. In our repeats of gradients over 0.3 × 10²¹ V/m² that passed our other checks, our DFT code's and VASP's sizes differed by over a quarter at 17 of 48 sites of Ni, against 4% of the sites of most other elements.", "At Fe and Ni, a coarser mesh of k-points may change the gradient by up to a quarter, or by 0.04 × 10²¹ V/m² where it is small.", "Where the asymmetry is near 1, Vzz's sign and axis say little."]}, "run_times": {"this_property": ["Our DFT code, r²SCAN single point with electric field gradients (4 atoms, 19,488 k-points, spin-polarised): 90 s on 16 vCPUs (Intel Xeon).", "Our DFT code, r²SCAN single point with electric field gradients on a coarser k-mesh as a check (4 atoms, 7,560 k-points, spin-polarised): 78 s on 16 vCPUs (Intel Xeon).", "Our DFT code, r²SCAN single point (4 atoms, 4,080 k-points, spin-polarised): 79 s on 16 vCPUs (Intel Xeon).", "Together these used 66 vCPU-minutes."]}}